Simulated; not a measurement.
{"formula": "Ag2CdGeO4", "space_group": "I-4", "property": "relaxed structure and formation energy", "method": {"name": "r²SCAN", "program": "dft", "known_error": "On oxides and halides in our tests, it missed measured formation enthalpies by 0.07 eV per atom and volumes by 1% on average. Its competing phases and elements may have used one too. Put on one zero, their energies agreed within 0.13 meV per atom in nine of ten, but about one magnetic run in fifty ended in another state."}, "notes": ["A learned potential took the relaxation's first steps, and DFT finished it. No distortion of lower symmetry was looked for, except any that an order of spins or orbitals brings, so the crystal may be unstable against one.", "The hull is built from a list of measured and predicted phases of these elements, in the same method. Most of those were relaxed by a learned potential and then loosely by DFT, which in a few left the potential's cell as it was.", "In our tests the cohesive energies of 22 transition metals missed by 0.4 eV per atom on average, and a compound carries its elements' errors in proportion.", "A label such as Ag1 counts that element's sites, in the structure's order.", "The formation energy is relative to fcc Ag, hcp Cd, diamond Ge and O₂ molecules.", "Our list of phases has no other structure of this formula, so none was compared.", "r²SCAN puts Cu's and Ag's filled d levels too high, so such a compound's gap is typically 0.8 to 1.5 eV too narrow, and can close."], "caution": "Some of these results are doubtful; see the notes after them.", "values": {"formation_energy_eV_per_atom": -1.017, "energy_above_hull_meV_per_atom": 72, "cohesive_energy_eV_per_atom": 3.77, "band_gap_eV": 0.0, "states_at_fermi_level_per_eV_per_atom": 0.018, "unenhanced_sommerfeld_coefficient_mJ_per_K2_per_mol_of_atoms": 0.04, "density_g_per_cm3": 6.93, "volume_Å3_per_atom": 13.93, "magnetic_order": "none", "dimensions_of_bonding": 3, "is_polar": false, "nearest_neighbours_Å": {"Ge–O": 1.76, "Cd–O": 2.2, "Ag–O": 2.35}, "neighbours": {"Ag1": "4 O at 2.35 Å and 2 Cd at 3.16 Å [AgO₄, with angles of 93 and 153°]", "Ag2": "8 O (4 at 2.56 and 4 at 2.96 Å) [AgO₈ triangular dodecahedron]", "Cd": "4 O at 2.20 Å and 2 Ag at 3.16 Å [CdO₄, with angles of 94 and 151°]", "Ge": "4 O at 1.76 Å [GeO₄ tetrahedron]", "O": "1 Ge at 1.76 Å, 1 Cd at 2.20 Å and 3 Ag (1 at 2.35, 1 at 2.56 and 1 at 2.96 Å)"}, "shortest_distances_of_other_pairs_Å": {"Ag–Ge": 3.16, "Ag–Ag": 3.36, "Cd–Ge": 3.36}, "lowest_mixture_of_other_formulas": [{"formula": "Ag4GeO4", "space_group": "P4_2/n", "share_of_atoms": 0.562, "formation_energy_eV_per_atom": -0.717, "structure_is_by_analogy": true}, {"formula": "Cd2GeO4", "space_group": "Pnma", "share_of_atoms": 0.438, "formation_energy_eV_per_atom": -1.568, "structure_is_from": "the Materials Project"}], "energy_above_that_mixture_meV_per_atom": 72}, "structure": {"cell": {"a": 5.94, "c": 6.317}, "sites": [["Ag", "2a", 0, 0, 0], ["Ag", "2c", 0, 0.5, 0.25], ["Cd", "2b", 0, 0, 0.5], ["Ge", "2d", 0, 0.5, 0.75], ["O", "8g", 0.1602, 0.3208, 0.5863]], "relaxed_in": "r²SCAN", "before_relaxation": {"source": "a calculated one from the Alexandria database", "space_group": "I-4", "cell": {"a": 6.027, "c": 6.449}, "sites": [["Ag", "2a", 0, 0, 0], ["Ag", "2c", 0, 0.5, 0.25], ["Cd", "2b", 0, 0, 0.5], ["Ge", "2d", 0, 0.5, 0.75], ["O", "8g", 0.1596, 0.322, 0.5861]]}}, "notes_on_the_results": {"notes": ["The states at the Fermi level are averaged over about 0.1 eV. The mesh of k-points doesn't resolve so few, so they and the Sommerfeld coefficient are only rough.", "Through its 4 O, Ag1 shares edges with 4 Ag, and corners with 4 Cd and 4 Ge. Through its 8 O, Ag2 shares edges with 4 Ag, 4 Cd and 2 Ge, and corners with 8 Ag and 4 Ge. Through its 4 O, Cd shares edges with 4 Ag, and corners with 4 Ag and 4 Ge. Through its 4 O, Ge shares edges with 2 Ag, and corners with 8 Ag and 4 Cd.", "The Ag₄GeO₄ in the mixture lies 17 meV per atom below a measured form, which is in space group P-1 (COD 8103406).", "No lower state came from starting with parallel or opposed spins.", "It has no gap, as the valence and conduction bands overlap, by at least 0.11 eV."]}, "run_times": {"relaxation_and_ground_state": ["The learned potential PET-MAD, first guess at the structure, which DFT may not use (8 atoms): 11 s on 4 vCPUs (Intel Xeon).", "r²SCAN single point, 10 runs: from 6 s (8 atoms, 6×6×6 k-mesh, light settings) to 51 s (16 atoms, 108 k-points, spin-polarised, light settings) on 4 vCPUs, summing to 3.3 min.", "r²SCAN relaxation, 2 runs (8 atoms): 14 s (7×7×7 k-mesh, 6 steps) and 52 s (864 k-points, 4 steps) on 4 vCPUs.", "r²SCAN single point with band energies, 3 runs (8 atoms, 500 k-points): from 18 s (bands at 6 k-points) to 74 s (bands at 914 k-points) on 4 vCPUs (Intel Xeon), summing to 2.2 min.", "Together these used 27 vCPU-minutes."]}}